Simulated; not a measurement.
{"formula": "Rb2(O2)Br", "space_group": "C2/m", "property": "band gap", "method": {"name": "HSE06, without phonons or spin–orbit coupling", "program": "dft", "known_error": "We have no test on such magnets, and in our tests on 44 magnetic insulators of 3d metals HSE06 missed the measured gap by 0.7 eV on average."}, "notes": ["Whether the gap is direct is judged in the zone of the magnetic cell, which is twice as large as the crystal's primitive cell and folds its bands.", "The remaining notes are on the crystal's structure and ground state.", "r²SCAN+rVV10 can choose the wrong magnetic order, or give one to a crystal that really has none."], "caution": "The crystal's structure or ground state is in some doubt; see the notes after the results.", "values": {"band_gap_eV": 2.76, "gap_type": "indirect, but nearly direct", "least_direct_gap_eV": 2.77, "sizes_of_the_largest_moments_within_atomic_spheres_μB": {"O": 0.32}}, "structure": {"cell": {"a": 7.525, "b": 4.825, "c": 7.742, "beta": 96.84}, "sites": [["Rb", "4i", 0.3213, 0, 0.7251], ["Br", "2a", 0, 0, 0], ["O", "4h", 0, 0.138, 0.5]], "relaxed_in": "r²SCAN+rVV10", "starting_structure": "a calculated one from the Alexandria database"}, "ground_state": {"method": "r²SCAN+rVV10", "program": "dft", "energy_above_hull_meV_per_atom": 25, "band_gap_eV": 1.0, "magnetic_order": "antiferromagnetic", "kind_of_order_is_decided_in_this_method": false}, "notes_on_the_results": {"notes": ["The remaining notes are on the crystal's structure and ground state.", "The magnetic order is undecided, since the lowest states are too close to rank with confidence.", "The gap depends on the order: in r²SCAN+rVV10 and on the same k-points, another state, with a net moment of 1.0 μB per formula unit, has a gap that is 0.21 eV narrower."]}, "run_times": {"this_property": ["HSE06 single point with band energies (10 atoms, 36 k-points, bands at 4 k-points, spin-polarised): 40 s on 16 vCPUs (Intel Xeon)."]}}